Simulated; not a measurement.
{"formula": "TlMnVF6", "space_group": "C2", "property": "magnetic ordering temperature, exchange couplings and magnons", "method": {"name": "r²SCAN+U (U = 1.7 eV on Mn and 1 eV on V) fit to collinear orders' energies, with a classical Monte Carlo", "program": "The DFT code and UppASD 6.0.2", "known_error": "On oxides and fluorides with a U it was mostly too low, and came within a quarter of the measured ordering temperature for 7 of 9 in our first test but only 1 of 11 in a second, where it gave 0.1 to 2 times the measured one, and it was far too high for a ferromagnetic iodide."}, "notes": ["These values belong to the calculated collinear order, which may well not be the real one, and another order would have others.", "The couplings are from the energies of collinear orders, with the relaxed crystal held. 15 runs were made, in cells of up to 18 atoms. The k-meshes have 32 to 60 points.", "The Curie–Weiss temperature is much rougher than an ordering temperature, and can have the wrong sign where couplings compete.", "A coupling's neighbours are the number of such pairs that an atom of its first site has, on average.", "With a U the couplings and magnons may still be too strong. Classical spins order too low, which can hide that in the temperature.", "The values leave out spin–orbit coupling.", "The remaining notes are on the crystal's structure and ground state.", "The crystal's structure is within 0.1 Å of space group P312.", "In our tests on five chlorides and bromides, the gap in r²SCAN with a U was up to 1.5 eV too narrow. We have tested no fluoride, whose gap may be several eV too narrow.", "r²SCAN+U can choose the wrong magnetic order, or give one to a crystal that really has none.", "With a U, an order of the d orbitals can distort a crystal far more than it really does."], "caution": "Some of these results are doubtful; see the notes after them.", "values": {"curie_temperature_K": 11, "mean_field_temperature_K": 31, "curie_weiss_temperature_K": 22, "model_keeps_the_order": true, "magnon_bandwidth_meV": 11, "mean_spins_with_what_they_induce_μB": {"Mn": 5.0, "V": 2.0}, "chief_couplings": [{"pair": "Mn–V", "distance_Å": 3.18, "neighbours": 1, "J_meV": 3.41}, {"pair": "Mn–V", "distance_Å": 3.18, "neighbours": 2, "J_meV": 2.22}, {"pair": "Mn–Mn", "distance_Å": 5.5, "neighbours": 4, "J_meV": 0.02}, {"pair": "Mn–Mn", "distance_Å": 5.53, "neighbours": 2, "J_meV": 0.04}, {"pair": "V–V", "distance_Å": 5.5, "neighbours": 4, "J_meV": 0.03}]}, "structure": {"cell": {"a": 5.535, "b": 9.509, "c": 5.87, "beta": 90.41}, "sites": [["Tl", "2a", 0, 0, 0], ["Mn", "2b", 0, 0.3304, 0.5], ["V", "2b", 0, 0.6653, 0.5], ["F", "4c", 0.1151, 0.5088, 0.6875], ["F", "4c", 0.1741, 0.7996, 0.6868], ["F", "4c", 0.2052, 0.1797, 0.6836]], "relaxed_in": "r²SCAN+U (U = 1.7 eV on Mn and 1 eV on V)", "starting_structure": "a calculated one from the Alexandria database"}, "ground_state": {"method": "r²SCAN+U", "program": "dft", "energy_above_hull_meV_per_atom": 38, "magnetic_order": "ferromagnetic", "kind_of_order_is_decided_in_this_method": false}, "notes_on_the_results": {"notes": ["They are fitted to E = −Σ J e·e over pairs of unit vectors, so a positive J favours parallel spins. There are 7 couplings, out to 5.9 Å, which take in those of longer bonds. Of the couplings, 2 are too small to tell from none, and taken as none. The fit has no separate term for one bond within that reach, at 5.87 Å, so its coupling is either missing or taken in by others. The fit misses the energies by 0.02 meV per spin, where those energies span 7.9 meV per spin.", "All of one atom's couplings add up to: Mn +8.02, V +7.98 meV.", "In the model this order is stable against every small turn, so no spiral, canting or other order lies lower.", "In one direction its order has next to no stiffness, since its layers or chains are hardly coupled or since couplings cancel, and a lone layer or chain of such spins never quite orders. So the Monte Carlo's figure is only an estimate: the temperature at which the order spreads across the finite sample that was simulated, or across one of its layers. Whether and where the real crystal orders would depend on its anisotropy and on quantum fluctuations, which are left out.", "The magnons are from linear spin-wave theory without anisotropy, and some spins twist almost freely, at least in one direction, so no stiffness is given for the long waves.", "With the same couplings, quantum spins that all had one S would have mean-field and Curie–Weiss temperatures (S + 1)/S times as large as these classical ones. But the model's moments differ in size, and if the real spins do too, no such factor holds.", "The remaining notes are on the crystal's structure and ground state.", "The crystal's relaxation began in space group P312 with 9 atoms in the primitive cell, and didn't keep that symmetry.", "The magnetic order is undecided, since the lowest states are too close to rank with confidence.", "The gap depends on the order: in r²SCAN+U and on the same k-points, another state, with opposed spins and no net moment, has a gap that is 0.08 eV wider."]}, "run_times": {"this_property": ["r²SCAN+U single point, 6 runs (18 atoms, spin-polarised): from 18 s to 44 s (both of those: 32 k-points) on 16 vCPUs (Intel Xeon), summing to 2.5 min.", "r²SCAN+U single point, 9 runs (spin-polarised): from 21 s (9 atoms, 60 k-points) to 43 s (18 atoms, 36 k-points) on 4 vCPUs (Intel Xeon), summing to 5.1 min.", "UppASD, classical Heisenberg Monte Carlo temperature scan with the model's ground state and spin waves (2 spins and 8 couplings per cell, supercells of some thousands of spins): 25 s on 16 vCPUs (AMD EPYC).", "Together these used 67 vCPU-minutes."]}}